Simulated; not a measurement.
{"step": "Mo(PhEt)* + O* → Mo* + cyclo[C(CH2CH3)CHCH(O)CHCHCH]*", "abbreviations": {"PhEt": "ethylbenzene, C8H10"}, "face": "Mo(111)", "about": "Part of a network of reactions for the thermal atomic layer deposition of Mo on itself. The slab was cut from the crystal at rev-vdW-DF2's lattice (a = 3.149 Å), and is 9.7 Å thick, with its lowest 50% of atoms held. In rev-vdW-DF2 its surface energy is 8% above that of the lowest face that was tried, (110). In rev-vdW-DF2's tests of this slab with Cl, CO and an adatom, a finer k-mesh than the energies' moved an energy of adsorption by up to 0.03 eV (1.5%), a wider cell (where the site was the same) by 0.010 eV (0.6%), and more held layers by 0.06 eV (3.7%), where the percentages are of those energies' mean size.", "method": "Plane-wave PAW DFT in our DFT code. rev-vdW-DF2 made the structures and vibrations, from starts that learned potentials proposed, and r²SCAN+rVV10, optB88-vdW and RPBE are single points on those structures. optB88-vdW is close kin to rev-vdW-DF2, so their agreement shows little, and RPBE has no dispersion, so it binds large fragments too weakly. A star marks what is adsorbed. Each fragment is alone in its cell on a clean face, where a film that grows is crowded and rough. Energies are electronic, with no zero-point energy unless they say so. The slab is Mo108, with its lowest 54 atoms held, in a cell of 1.55 nm² by 27.5 Å, with a dipole correction. Its k-mesh is 2×2 shifted for structures and 2×2 shifted for energies, which are extrapolated from a Gaussian smearing of 0.2 eV. Each energy had a search for lower electronic states. rev-vdW-DF2's also tested for a magnet, and the other methods have spin only where it found one. Wavenumbers are with the slab held still, so by the reduced mass the stretch of a bond to one of its atoms is too low, by up to about half where that atom is much the lighter. Reactants and products are each at their lowest found, and apart, from runs that aren't among those timed here. Atoms count as bonded within 1.22 times the sum of their covalent radii plus 0.1 Å, and hollows of different stacking aren't told apart.", "search": "The learned potential PET-MAD began 64 scans, and refined the lowest, which it also tried at 24 other places. Another learned potential climbed from 32 copies of the lowest tops. DFT tried 1 of the lowest paths, and a lower one may exist. Moves between sites and conformers are taken to be faster than the step. One calculator jumped between all these structures, which is the likely cause of any warning on its trajectory's energy.", "known_errors": ["Against 15 barriers of small molecules on Ru, Rh, Ir and NiAl, derived from measurements (three are those of functionals that match molecular beams, one of them RPBE), the mean absolute error was 0.41 eV (46% of the mean size) in rev-vdW-DF2, 0.50 (55%) in r²SCAN+rVV10, 0.35 (39%) in optB88-vdW and 0.16 (18%) in RPBE. On average rev-vdW-DF2 put the 7 from the gas 0.56 eV (77%) too low, the 5 splittings on the surface 0.29 eV (31%) too low and the 3 recombinations 0.28 eV (22%) too high. In rev-vdW-DF2, 29 differences between them of over 0.2 eV (0.87 on average) were 58% off, and 86% had the right sign. So rev-vdW-DF2 missed our pass mark (0.2 eV and 25%, with differences under 50% off and 85% right in sign). RPBE met it. Trends between faces are barely tested. No measured case had a halogen, a precursor or a large ligand, or was on Mo or a silicide.", "In all 26 whole reactions that were checked against tabulated enthalpies (of metal halides, carbonyls and RuO₄), all four methods put the way from the gaseous precursor to the film too far uphill, by a mean 1.6 to 1.9 eV a molecule (47% to 57% of the mean size). Their spread doesn't show this error, and how it's shared among the steps is unknown.", "A random 162 steps were searched again on PET-MAD alone, about three times as hard and from another seed. In rev-vdW-DF2 its top was over 0.1 eV lower (about 14% of a typical barrier) in 24, and that much higher in 11. Only 10 of the lower ones were converged saddles that lead to the products, and those were at most 0.5 eV lower.", "As a test of the program alone, VASP made r²SCAN+rVV10 single points on the same structures for 1099 steps of smaller fragments without spin. Its barriers differed from our DFT code's by a mean 0.004 eV (0.6% of their mean size), and by at most 0.03."], "outcome": "The top is a saddle that was converged on DFT's forces, with a negative curvature along its mode. DFT relaxations from its two sides gave the structures before and after it. Those could stop at 0.05 eV/Å, so either may be a shelf and no true minimum. It's the highest point of a path of several stages, not all of which DFT followed. The Mo–C distance is already 2.77 Å in the minimum before this saddle, which is past what counts as a bond. ", "top_above_the_reactants_eV": {"r²SCAN+rVV10": 2.58, "optB88-vdW": 2.4, "RPBE": 2.78}, "reaction_energy_eV": {"rev-vdW-DF2": 1.66, "r²SCAN+rVV10": 1.67, "optB88-vdW": 1.71, "RPBE": 2.02, "range": "0.36 eV, 20% of their mean size (0.05 eV without RPBE)", "signs": "agree"}, "rates": {"about": "By transition-state theory, at kT/h over the highest in free energy of the top and the two sides, with no tunnelling, diffusion or count of equivalent paths. Where two fragments meet, a constant is per site, and is to be multiplied by both coverages. The adsorbate's atoms vibrate harmonically on a rigid slab, with imaginary modes and those under 50 cm⁻¹ raised to that, which understates the entropy of what is loosely bound.", "°C": [200, 300, 400], "forward": {"rev-vdW-DF2_zero_point_change_to_the_top_eV": -0.14, "rev-vdW-DF2_prefactor_over_the_top_at_300_°C_per_s": "1.8e+12", "log10_rate_constant_per_s": {"rev-vdW-DF2": [-12.2, -7.8, -4.8], "r²SCAN+rVV10": [-13.8, -9.2, -5.9], "optB88-vdW": [-11.9, -7.6, -4.6], "RPBE": [-16.0, -11.0, -7.5], "range": [4.1, 3.4, 2.9], "range_without_RPBE": [1.9, 1.6, 1.3]}}, "backward": {"rev-vdW-DF2_zero_point_change_to_the_top_eV": -0.06, "rev-vdW-DF2_prefactor_over_the_top_at_300_°C_per_s": "2.9e+13", "log10_rate_constant_per_s": {"rev-vdW-DF2": [5.8, 7.2, 8.2], "r²SCAN+rVV10": [4.3, 6.0, 7.1], "optB88-vdW": [6.6, 7.9, 8.8], "RPBE": [5.8, 7.2, 8.2], "range": [2.3, 1.9, 1.7], "range_without_RPBE": [2.3, 1.9, 1.7]}}}, "in_rev-vdW-DF2": {"apart": {"Mo(PhEt)*": "Mo to 7 Mo", "O*": "O to 4 Mo", "Mo*": "Mo to 7 Mo", "cyclo[C(CH2CH3)CHCH(O)CHCHCH]*": "C to 2 Mo (×3); C to 1 Mo (×2); O to 2 Mo"}, "along_the_path": {"before": {"eV_against_the_top_on_the_structures_mesh": -1.5, "parting_Mo1–C6_Å": 2.77, "forming_C12–O20_Å": 2.81, "bonded": "Mo to 7 Mo; C to 1 Mo (×6); O to 4 Mo"}, "top": {"eV_against_the_top_on_the_structures_mesh": 0.0, "parting_Mo1–C6_Å": 2.64, "forming_C12–O20_Å": 1.87, "bonded": "Mo to 7 Mo; C to 1 Mo (×5); O to 3 Mo"}, "after": {"eV_against_the_top_on_the_structures_mesh": -0.46, "parting_Mo1–C6_Å": 2.62, "forming_C12–O20_Å": 1.45, "bonded": "Mo to 7 Mo; C to 1 Mo (×5); O to 2 Mo"}}, "at_the_top": {"bonds_to_the_slab_Å": {"Mo1–Mo(s)": [2.47, 2.6, 2.65, 2.71, 2.98, 3.06, 3.08], "C9–Mo(s)": [2.36], "C10–Mo(s)": [2.27], "C14–Mo(s)": [2.32], "C16–Mo(s)": [2.59], "O20–Mo(s)": [2.03, 2.27, 2.38]}, "own_bonds_Å": {"Mo1–C6": 2.64, "C2–C6": 1.53, "C6–C9": 1.52, "C9–C10": 1.47, "C10–C12": 1.45, "C12–C14": 1.46, "C14–C16": 1.46, "C9–C18": 1.47, "C16–C18": 1.42}, "bader_charge_e": -1.72, "bader_charges_e": {"Mo1": 0.0, "C2": 0.03, "C6": -0.01, "C9": -0.17, "C10": -0.21, "C12": 0.15, "C14": -0.2, "C16": -0.14, "C18": -0.19, "O20": -1.02}, "work_function_eV": {"clean": 4.27, "with_it": 3.71}, "d_band_centre_of_the_bonded_atoms_when_clean_eV": -0.15, "largest_move_of_a_slab_atom_Å": 0.2, "wavenumbers_cm-1": "433i 67 77 96 113 122 135 153 174 191 196 211 275 292 328 371 426 443 479 508 555 610 627 677 720 766 780 817 872 919 936 946 1025 1030 1063 1094 1113 1129 1226 1251 1272 1284 1315 1349 1354 1360 1411 1426 1438 1443 2639 2744 2936 2945 2953 2966 3008 3015 3016 3020"}}, "notes": ["Whatever has over nine atoms other than H is in a wider cell than the rest. Each energy is taken against its own cell's clean slab."], "run_times": ["a search for a fragment's poses with the learned potential PET-MAD (127 atoms): 1,170 s on 16 vCPUs (Intel Xeon).", "a search for a step's saddles with the learned potential PET-MAD (128 atoms): 6,173 s on 16 vCPUs (AMD EPYC).", "rev-vdW-DF2 search for a saddle and its ends in our DFT code, with the learned potential PET-MAD choosing the steps, 2 runs (128 atoms): 1,808 to 2,226 s each on 16 vCPUs (AMD EPYC, Intel Xeon).", "rev-vdW-DF2 relaxation of a slab in our DFT code (108 atoms): 110 s on 16 vCPUs (AMD EPYC).", "rev-vdW-DF2 single point on a slab in our DFT code, with a search for lower electronic states, 3 runs (108 to 128 atoms): 54 to 2,657 s each on 16 vCPUs (AMD EPYC, Intel Xeon).", "r²SCAN+rVV10 single point on a slab in our DFT code, with a search for lower electronic states, 2 runs (108 to 128 atoms): 330 to 1,149 s each on 16 vCPUs (Intel Xeon).", "optB88-vdW single point on a slab in our DFT code, with a search for lower electronic states, 2 runs (108 to 128 atoms): 64 to 163 s each on 16 vCPUs (AMD EPYC, Intel Xeon).", "RPBE single point on a slab in our DFT code, with a search for lower electronic states, 2 runs (108 to 128 atoms): 70 to 206 s each on 16 vCPUs (AMD EPYC, Intel Xeon).", "searches for saddles and their ends with a learned potential, and not DFT (128 atoms): 30 s on one shared H100.", "rev-vdW-DF2 force constants of an adsorbate by finite differences in our DFT code, 4 runs (128 atoms): 1,008 to 3,192 s each on 16 vCPUs (AMD EPYC, Intel Xeon)."]}